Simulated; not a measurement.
{"formula": "La3SbN", "space_group": "P6_3/mmc", "property": "Mössbauer parameters", "of": {"nucleus": "121Sb"}, "method": {"name": "r²SCAN+rVV10", "program": "dft", "known_error": "In our tests its isomer shifts missed 16 measured ones by 0.5 mm/s on average, and its quadrupole couplings missed 83 measured ones of various elements, three of them Sb's, by 10% in the median."}, "notes": ["The parameters are for atoms at rest. Velocities are for the γ ray of 37.13 keV. The coupling is eQVzz, for the ground level's tabulated quadrupole moment Q of −543 mb (Stone, IAEA, INDC(NDS)-0833, 2021).", "The hyperfine field rests on the calculated magnetic order, leaves out its orbital and dipolar parts, and isn't given as a value. At Sb in Pd₂MnSb it was 15% too large (Phys. Rev. C 13, OSTI 7362589).", "The isomer shift is against InSb, from the density at the nucleus by a straight line that is fitted to the measured shifts of 16 sites. In our tests that line put InSb itself at +0.47 mm/s, and not at zero. How well it ranks similar crystals hasn't been tested.", "Spin–orbit coupling is left out, which can move the gradients at and beside Sb. In our tests it moved some heavy elements' by next to nothing, and Bi's in Bi₂Se₃ by over half.", "The gradients are those of the magnetic state, whose order, uneven filling of the orbitals or slight distortion can give a site a gradient or an asymmetry that the structure's symmetry forbids."], "caution": "The crystal's structure or ground state is in some doubt; see the notes after the results.", "values": {"sites": {"Sb": {"isomer_shift_mm_per_s": 1.52, "quadrupole_coupling_mm_per_s": 0.38, "Vzz_1e21_V_per_m2": -0.86, "asymmetry": 0, "Vzz_axis": "along c", "contact_hyperfine_field_T": null}}}, "structure": {"cell": {"a": 7.067, "c": 5.951}, "sites": [["La", "6h", 0.8347, 0.6694, 0.25], ["Sb", "2c", "1/3", "2/3", 0.25], ["N", "2a", 0, 0, 0]], "relaxed_in": "r²SCAN+rVV10", "starting_structure": "a calculated one from the Alexandria database"}, "ground_state": {"method": "r²SCAN+rVV10", "program": "dft", "energy_above_hull_meV_per_atom": 20, "magnetic_order": "ferromagnetic", "kind_of_order_is_decided_in_this_method": false}, "notes_on_the_results": {"notes": ["At Sb the calculation gives a contact hyperfine field of −0.6 T, counted as positive along the crystal's net spin moment.", "By Löwdin's projections, Sb's valence shell holds 1.53 s and 3.76 p electrons, of which the p orbital along the axis of Vzz holds 1.28 electrons, and the two across it 1.24 each on average. These counts move charge from anions to cations, so they compare only between sites with like neighbours, and to about 0.03 electron. In our tests an imbalance of under 0.2 electron followed the gradient poorly. In a few test crystals an s electron was worth about −19 mm/s of shift, and a p electron +1.", "The remaining notes are on the crystal's structure and ground state.", "The magnetic order is undecided, since a rougher run with opposed spins, which are slight within the atomic spheres, ended near or below parallel spins and wasn't followed up. DFT often gives a metal weak moments that the real one lacks, so this one's may not be real."]}, "run_times": {"this_property": ["r²SCAN+rVV10 single point with electric field gradients, 2 runs (10 atoms, spin-polarised): 37 s (891 k-points) and 74 s (2,016 k-points) on 16 vCPUs.", "r²SCAN+rVV10 single point (10 atoms, 441 k-points, spin-polarised): 21 s on 16 vCPUs (AMD EPYC).", "Together these used 35 vCPU-minutes."]}}